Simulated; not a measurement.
{"material": "TiS on 3C-SiC(001)", "family": "contacts to silicon carbide", "design": {"semiconductor": "3C-SiC", "face": "(001)", "contact": "TiS"}, "name": "TiS on 3C-SiC(001)", "semiconductor": "3C-SiC", "semiconductor_face": "(001)", "contact": "TiS", "contact_structure": "relaxed from COD 9008918", "contact_space_group": "P6_3/mmc", "spin": "none, so any magnetic order is left out", "terminating_element": null, "segregated_element": null, "method": "Periodic cells of alternating semiconductor and contact, each with two interfaces and its own orientation of the contact, which takes the strain. The learned potential PET-MAD chose each cell's endings and arrangement. Our DFT code then relaxed all but the semiconductor's middle in r²SCAN (PAW, 480 eV). A barrier joins r²SCAN's Fermi level to the bulk's HSE06 band edges through the electrostatic potential in that middle, with spin–orbit coupling in the valence edge. It and the interface energy are means of the cell's two interfaces. The interface energy is against the bulk semiconductor and the strained contact, whose strain energy is the learned potential's, at the chemical potentials given, which are in the middle of any range that is left free, and against the pure element for any added atoms. That with no reservoir has each cell at the potentials that favour it least, of those that the two crystals allow. A relaxation has settled once its forces are under 0.12 eV/Å and the next step promises under 0.03 eV, or once they are under 0.35 eV/Å and two steps have gained under 0.03 eV.", "check_against_measurements": {"summary": "This method failed its comparison with measurements on such contacts. Against 8 published barriers of cleanly laid or reacted contacts on bare 6H-SiC, it was 0.39 eV off (root mean square), and 0.18 eV too high on average. Seven more, on oxygen-covered 3C-SiC, were 0.71 eV too low. Over all 15, the difference between two contacts was 0.51 eV off, which is worse than the 0.41 eV of predicting none, and had the right sign in only 12 of 23 pairs that differ by 0.2 eV or more. Most compounds, and interface energies, are unchecked. The calculated gaps are 0.11 to 0.14 eV under the measured ones in Hara's thesis (Kyoto University). So these values are this method's, and aren't known to be a real contact's.", "properties": {}}, "notes": ["with one cell, the barrier is that of the arrangement found, and another search could give a different one", "every interface is clean and at 0 K; the search lets the outer 3 to 4 Å of each crystal mix, which for a reactive metal can take up most or all of the contact, as that may be only 11 Å thick", "the search is short and can miss the lowest arrangement, and the barriers have no image lowering or band bending", "the k-mesh is shifted to leave out the zone's centre, so states at a band's very edge aren't sampled; a negative barrier means that the Fermi level lies in the band, and its size is rough", "VASP supplied the band edges' small steps from the k-mesh to the true extrema, and the spin–orbit shift"], "caution": "Some of these results are doubtful; see the notes after them.", "electron_barrier_eV": 0.07, "hole_barrier_eV": 2.15, "hse06_band_gap_eV": 2.22, "interface_energy_J_per_m2": 2.29, "interface_energy_with_no_reservoir_J_per_m2": 2.29, "values_are": "means over the cells", "cells_without_a_result": 0, "barrier_standard_error_eV": 1.02, "barrier_standard_error_is": "from the difference between a cell's two interfaces", "chemical_potentials_against_the_elements_eV": {"Si": -0.36, "C": -0.36, "Ti": -1.59, "S": -1.59}, "cells": [{"contact_face": "(10-10)", "contact_strains_percent": [-4.0, -5.8], "area_angstrom2": 37.9, "formula": "C36S20Si36Ti20", "electron_barrier_eV": 0.07, "hole_barrier_eV": 2.15, "interface_energy_J_per_m2": 2.29, "rough_electron_barriers_at_the_semiconductors_upper_and_lower_faces_from_the_field_in_its_middle_eV": [-0.95, 1.1], "k_mesh": [4, 4, 1], "largest_force_eV_per_angstrom": 0.049, "relaxation_settled": true, "thickest_mixed_layer_angstrom": 0.0, "contact_atoms": 40, "contact_atoms_over_3.6_angstrom_from_the_semiconductors": 30, "structure_from_the_learned_potential": {"lattice_angstrom": [[6.157, 0.0, 0.0], [0.0, 6.157, 0.0], [-3.063, -3.082, 35.154]], "species": ["Ti", "Ti", "Ti", "Ti", "S", "S", "S", "S", "Ti", "Ti", "Ti", "Ti", "C", "C", "C", "C", "Si", "Si", "Si", "Si", "C", "C", "C", "C", "Si", "Si", "Si", "Si", "C", "C", "C", "C", "Si", "Si", "Si", "Si", "C", "C", "C", "C", "Si", "Si", "Si", "Si", "C", "C", "C", "C", "Si", "Si", "Si", "Si", "C", "C", "C", "C", "Si", "Si", "Si", "Si", "C", "C", "C", "C", "Si", "Si", "Si", "Si", "C", "C", "C", "C", "Si", "Si", "Si", "Si", "C", "C", "C", "C", "Si", "Si", "Si", "Si", "S", "S", "S", "S", "Ti", "Ti", "Ti", "Ti", "S", "S", "S", "S", "Ti", "Ti", "Ti", "Ti", "S", "S", "S", "S", "Ti", "Ti", "Ti", "Ti", "S", "S", "S", "S"], "cartesian_positions_angstrom": [[1.558, 3.082, -13.676], [1.558, 6.161, -13.676], [4.58, 6.162, -13.678], [4.58, 3.084, -13.678], [3.069, 4.622, -12.479], [3.069, 1.543, -12.479], [6.147, 3.083, -11.797], [6.147, 6.162, -11.797], [1.51, 1.546, -10.56], [1.51, 4.625, -10.56], [4.634, 1.547, -10.561], [4.634, 4.625, -10.561], [1.55, 0.004, -9.246], [1.55, 3.083, -9.246], [4.607, 3.083, -9.243], [4.607, 0.004, -9.243], [0.0, 3.081, -8.196], [0.0, 6.161, -8.196], [3.078, 3.081, -8.19], [3.078, 6.16, -8.189], [-0.0, 1.542, -7.075], [6.157, 4.621, -7.077], [3.079, 1.542, -7.071], [3.078, 4.621, -7.072], [4.618, 1.541, -5.991], [1.539, 4.62, -5.992], [4.618, 4.62, -5.993], [1.539, 1.542, -5.992], [1.538, 0.002, -4.894], [1.538, 3.081, -4.894], [4.618, 0.001, -4.894], [4.618, 3.081, -4.894], [3.079, 3.079, -3.81], [3.079, 0.0, -3.81], [6.157, 3.079, -3.81], [6.157, 0.0, -3.81], [3.079, 4.618, -2.721], [3.079, 1.539, -2.721], [6.157, 4.618, -2.721], [6.157, 1.539, -2.721], [4.618, 1.539, -1.633], [4.618, 4.618, -1.633], [1.539, 1.539, -1.633], [1.539, 4.618, -1.633], [4.618, 3.079, -0.544], [4.618, 0.0, -0.544], [1.539, 3.079, -0.544], [1.539, 0.0, -0.544], [0.0, 0.0, 0.544], [0.0, 3.079, 0.544], [3.079, 0.0, 0.544], [3.079, 3.079, 0.544], [0.0, 1.539, 1.633], [0.0, 4.618, 1.633], [3.079, 1.539, 1.633], [3.079, 4.618, 1.633], [1.539, 4.618, 2.721], [1.539, 1.539, 2.721], [4.618, 4.618, 2.721], [4.618, 1.539, 2.721], [1.539, 0.0, 3.81], [1.539, 3.079, 3.81], [4.618, 0.0, 3.81], [4.618, 3.079, 3.81], [3.079, 3.074, 4.878], [3.079, -0.001, 4.878], [6.157, 3.069, 4.879], [6.157, 0.004, 4.879], [0.0, 4.615, 5.979], [3.078, 1.537, 5.995], [3.079, 4.614, 5.991], [6.157, 1.536, 6.012], [4.627, 4.614, 7.037], [1.531, 4.615, 7.037], [1.554, 1.536, 7.069], [4.603, 1.536, 7.069], [1.552, 3.073, 8.18], [1.552, -0.0, 8.181], [4.605, 0.001, 8.18], [4.606, 3.072, 8.181], [6.158, 3.07, 9.149], [6.157, -0.004, 9.148], [3.08, 5.769, 9.193], [3.079, 3.454, 9.196], [6.158, 4.611, 10.657], [6.156, 1.532, 10.656], [3.078, 0.014, 11.377], [3.078, 3.059, 11.381], [4.574, 4.616, 12.65], [1.588, 4.613, 12.654], [4.584, 1.536, 12.662], [1.577, 1.535, 12.664], [0.002, 6.151, 13.605], [0.002, 3.079, 13.605], [3.082, 1.536, 14.504], [3.082, 4.615, 14.505], [1.53, 3.076, 15.488], [1.53, -0.004, 15.488], [4.634, 3.075, 15.493], [4.634, -0.004, 15.492], [0.005, 1.536, 16.605], [0.005, 4.614, 16.606], [3.082, 3.077, 17.451], [3.082, -0.002, 17.451], [1.549, 4.616, 18.55], [1.549, 1.537, 18.55], [4.618, 4.615, 18.549], [4.618, 1.537, 18.549], [0.005, 3.076, 19.58], [0.005, -0.003, 19.58], [3.084, 4.619, 20.445], [3.084, 1.541, 20.445]]}, "structure_relaxed_in_r2scan": {"lattice_angstrom": [[6.157, 0.0, 0.0], [0.0, 6.157, 0.0], [-3.072, -3.083, 35.217]], "species": ["Ti", "Ti", "Ti", "Ti", "S", "S", "S", "S", "Ti", "Ti", "Ti", "Ti", "C", "C", "C", "C", "Si", "Si", "Si", "Si", "C", "C", "C", "C", "Si", "Si", "Si", "Si", "C", "C", "C", "C", "Si", "Si", "Si", "Si", "C", "C", "C", "C", "Si", "Si", "Si", "Si", "C", "C", "C", "C", "Si", "Si", "Si", "Si", "C", "C", "C", "C", "Si", "Si", "Si", "Si", "C", "C", "C", "C", "Si", "Si", "Si", "Si", "C", "C", "C", "C", "Si", "Si", "Si", "Si", "C", "C", "C", "C", "Si", "Si", "Si", "Si", "S", "S", "S", "S", "Ti", "Ti", "Ti", "Ti", "S", "S", "S", "S", "Ti", "Ti", "Ti", "Ti", "S", "S", "S", "S", "Ti", "Ti", "Ti", "Ti", "S", "S", "S", "S"], "cartesian_positions_angstrom": [[1.554, 3.081, -13.693], [1.554, 6.159, -13.693], [4.597, 6.159, -13.694], [4.597, 3.081, -13.694], [3.076, 4.62, -12.548], [3.076, 1.542, -12.547], [6.154, 3.08, -11.815], [6.154, 6.16, -11.815], [1.551, 1.541, -10.576], [1.552, 4.619, -10.574], [4.602, 1.541, -10.575], [4.6, 4.62, -10.574], [1.549, 0.002, -9.252], [1.549, 3.08, -9.252], [4.606, 3.08, -9.252], [4.606, 0.002, -9.252], [-0.001, 3.08, -8.198], [-0.001, 6.158, -8.198], [3.077, 3.08, -8.18], [3.077, 6.158, -8.18], [-0.001, 1.54, -7.079], [6.156, 4.619, -7.078], [3.078, 1.54, -7.067], [3.078, 4.619, -7.066], [4.62, 1.54, -5.992], [1.536, 4.618, -5.992], [4.62, 4.618, -5.992], [1.537, 1.54, -5.992], [1.538, 0.001, -4.891], [1.538, 3.079, -4.891], [4.619, 0.001, -4.891], [4.619, 3.079, -4.891], [3.079, 3.079, -3.81], [3.079, 0.0, -3.81], [6.157, 3.079, -3.81], [6.157, 0.0, -3.81], [3.079, 4.618, -2.721], [3.079, 1.539, -2.721], [6.157, 4.618, -2.721], [6.157, 1.539, -2.721], [4.618, 1.539, -1.633], [4.618, 4.618, -1.633], [1.539, 1.539, -1.633], [1.539, 4.618, -1.633], [4.618, 3.079, -0.544], [4.618, 0.0, -0.544], [1.539, 3.079, -0.544], [1.539, 0.0, -0.544], [0.0, 0.0, 0.544], [0.0, 3.079, 0.544], [3.079, 0.0, 0.544], [3.079, 3.079, 0.544], [0.0, 1.539, 1.633], [0.0, 4.618, 1.633], [3.079, 1.539, 1.633], [3.079, 4.618, 1.633], [1.539, 4.618, 2.721], [1.539, 1.539, 2.721], [4.618, 4.618, 2.721], [4.618, 1.539, 2.721], [1.539, 0.0, 3.81], [1.539, 3.079, 3.81], [4.618, 0.0, 3.81], [4.618, 3.079, 3.81], [3.079, 3.077, 4.889], [3.079, 0.001, 4.889], [6.157, 3.072, 4.888], [6.157, 0.006, 4.888], [0.0, 4.618, 5.974], [3.079, 1.539, 6.001], [3.079, 4.618, 5.993], [6.157, 1.539, 6.01], [4.628, 4.618, 7.061], [1.53, 4.618, 7.061], [1.548, 1.539, 7.092], [4.609, 1.539, 7.092], [1.542, 3.079, 8.181], [1.542, -0.001, 8.181], [4.616, -0.001, 8.182], [4.616, 3.079, 8.181], [6.158, 3.058, 9.181], [6.158, 0.019, 9.182], [3.079, 5.782, 9.214], [3.079, 3.451, 9.214], [6.158, 4.617, 10.684], [6.158, 1.539, 10.692], [3.08, 0.005, 11.448], [3.08, 3.071, 11.448], [4.566, 4.617, 12.672], [1.596, 4.616, 12.673], [4.57, 1.538, 12.692], [1.591, 1.538, 12.692], [0.002, 6.157, 13.663], [0.002, 3.076, 13.663], [3.081, 1.538, 14.552], [3.081, 4.616, 14.564], [1.536, 3.072, 15.572], [1.536, 0.003, 15.572], [4.626, 3.072, 15.574], [4.626, 0.003, 15.573], [0.003, 1.538, 16.65], [0.003, 4.616, 16.645], [3.081, 3.078, 17.496], [3.081, -0.003, 17.496], [1.547, 4.616, 18.572], [1.55, 1.537, 18.572], [4.616, 4.616, 18.57], [4.614, 1.538, 18.57], [0.003, 3.077, 19.611], [0.003, -0.002, 19.611], [3.082, 4.616, 20.462], [3.082, 1.538, 20.46]]}}], "notes_on_the_results": {"notes": ["at electron barriers under 0.02 eV the Fermi level is inside r²SCAN's own conduction band, whose electrons may hold the barrier up"]}, "run_times": ["structure search with the learned potential PET-MAD (112 atoms): 521 s on 16 vCPUs (AMD EPYC).", "r²SCAN relaxation in our DFT code (112 atoms): 98 s on 16 vCPUs (AMD EPYC).", "r²SCAN single point in our DFT code (112 atoms): 154 s on 16 vCPUs (AMD EPYC)."]}